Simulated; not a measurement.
{"formula": "K2TlCuCl5", "space_group": "P4/mmm", "property": "relaxed structure and formation energy", "method": {"name": "r²SCAN+rVV10", "program": "our DFT code"}, "notes": ["A learned potential took the relaxation's first steps, and DFT finished it. No distortion of lower symmetry was looked for, except any that an order of spins or orbitals brings, so the crystal may be unstable against one.", "The values with spin–orbit coupling rest on a further run, with no atom moved and the spins started along c. All the others leave it out. In our tests on six compounds, our DFT code and VASP differed by 0.01 eV per atom on average in the coupling's effect on the formation energy.", "The hull is built from a list of measured and predicted phases of these elements, in the same method. Most of those were relaxed by a learned potential and then loosely by DFT, which in a few left the potential's cell as it was.", "In our tests the cohesive energies of 22 transition metals missed by 0.4 eV per atom on average, and a compound carries its elements' errors in proportion.", "Without spin–orbit coupling, which lowers free atoms of Tl, Pb, Bi and Po, the cohesive energy is too high.", "The states at the Fermi level are averaged over about 0.1 eV.", "A label such as Cl1 counts that element's sites, in the structure's order.", "The formation energy is relative to bcc K, hcp Tl, fcc Cu and Cl₂ molecules.", "Our list of phases has no other structure of this formula, so none was compared.", "r²SCAN binds monovalent Cu in halides too weakly against divalent Cu and the metal, by 0.3 to 0.5 eV for each Cu atom in our tests against measurement. So it makes the real CuCl, CuBr and CuI unstable, and halides with less Cu too stable.", "Without a U, r²SCAN+rVV10 can turn an insulating oxide or halide with moments into a metal.", "r²SCAN+rVV10 can give a metal moments that are too large, or that the real one lacks, and can choose the wrong order."], "structure": {"cell": {"a": 4.66, "c": 10.95}, "sites": [["K", "2g", 0, 0, 0.2924], ["Tl", "1c", 0.5, 0.5, 0], ["Cu", "1d", 0.5, 0.5, 0.5], ["Cl", "1a", 0, 0, 0], ["Cl", "2e", 0, 0.5, 0.5], ["Cl", "2h", 0.5, 0.5, 0.2709]], "relaxed_in": "r²SCAN+rVV10", "before_relaxation": {"source": "a calculated one from the Alexandria database", "space_group": "P4/mmm", "cell": {"a": 4.734, "c": 11.218}, "sites": [["K", "2g", 0, 0, 0.2896], ["Tl", "1c", 0.5, 0.5, 0], ["Cu", "1d", 0.5, 0.5, 0.5], ["Cl", "1a", 0, 0, 0], ["Cl", "2e", 0, 0.5, 0.5], ["Cl", "2h", 0.5, 0.5, 0.2694]]}}, "values": {"formation_energy_eV_per_atom": -1.546, "energy_above_hull_meV_per_atom": 24, "cohesive_energy_eV_per_atom": 3.2, "band_gap_eV": 0.0, "states_at_fermi_level_per_eV_per_atom": 0.23, "unenhanced_sommerfeld_coefficient_mJ_per_K2_per_mol_of_atoms": 0.55, "density_g_per_cm3": 3.65, "volume_Å3_per_atom": 26.42, "magnetic_order": "ferromagnetic", "kind_of_order_is_decided_in_this_method": true, "net_moment_μB_per_formula_unit": 0.51, "formation_energy_with_spin_orbit_eV_per_atom": -1.527, "band_gap_with_spin_orbit_eV": 0.0, "states_at_fermi_level_with_spin_orbit_per_eV_per_atom": 0.23, "dimensions_of_bonding": 3, "is_polar": false, "nearest_neighbours_Å": {"Cu–Cl": 2.33, "Tl–Cl": 2.97, "K–Cl": 3.2}, "neighbours": {"K": "9 Cl (1 at 3.20, 4 at 3.26 and 4 at 3.30 Å)", "Tl": "6 Cl (2 at 2.97 and 4 at 3.30 Å)", "Cu": "6 Cl (4 at 2.33 and 2 at 2.51 Å) [CuCl₆ octahedron]", "Cl1": "2 K at 3.20 Å and 4 Tl at 3.30 Å", "Cl2": "2 Cu at 2.33 Å (180° apart) and 4 K at 3.26 Å", "Cl3": "1 Cu at 2.51 Å, 1 Tl at 2.97 Å and 4 K at 3.30 Å"}, "lowest_mixture_of_other_formulas": [{"formula": "KCuCl3", "space_group": "P2_1/c", "share_of_atoms": 0.556, "formation_energy_eV_per_atom": -1.425, "structure_is_from": "the Materials Project"}, {"formula": "KCl", "space_group": "Fm-3m", "share_of_atoms": 0.222, "formation_energy_eV_per_atom": -2.288, "structure_is_from": "the Materials Project"}, {"formula": "TlCl", "space_group": "Pm-3m", "share_of_atoms": 0.222, "formation_energy_eV_per_atom": -1.214, "structure_is_from": "the Materials Project"}], "energy_above_that_mixture_meV_per_atom": 24}, "notes_on_the_results": {"notes": ["Through its 6 Cl, Tl shares edges with 4 Tl, and corners with 4 Tl (Tl–Cl–Tl 180°) and 2 Cu. Through its 6 Cl, Cu shares corners with 2 Tl and 4 Cu (Cu–Cl–Cu 180°). That count leaves out K.", "Its electrons could fill whole bands, but these overlap the next by at least 1.73 eV."], "on_the_method": {"known_error": "On compounds with a large volume per atom in our tests, it missed measured formation enthalpies by 0.06 eV per atom and volumes by 1.7% on average. Its competing phases and elements may have used any of our builds. Put on one zero, their energies agreed within 0.13 meV per atom in nine of ten, but about one magnetic run in fifty ended in another state."}}, "run_times": {"relaxation_and_ground_state": ["The learned potential PET-MAD, first guess at the structure, which DFT may not use (9 atoms): 12 s on 4 vCPUs (AMD EPYC).", "Our DFT code, r²SCAN+rVV10 single point, 5 runs (9 atoms): from 9 s (147 k-points, light settings) to 19 s (36 k-points, spin-polarised) on 4 vCPUs (Intel Xeon), summing to 63 s.", "Our DFT code, r²SCAN+rVV10 single point, 3 runs (18 atoms, spin-polarised, light settings): from 10 s (75 k-points) to 12 s (64 k-points) on 16 vCPUs (Intel Xeon), summing to 34 s.", "Our DFT code, r²SCAN+rVV10 relaxation, 4 runs (9 atoms): from 11 s (384 k-points, 4 steps) to 53 s (384 k-points, spin-polarised, 7 steps) on 16 vCPUs (Intel Xeon), summing to 2.3 min.", "Our DFT code, r²SCAN+rVV10 single point with band energies (9 atoms, 384 k-points, bands at 111 k-points, spin-polarised): 17 s on 16 vCPUs (Intel Xeon).", "Our DFT code, r²SCAN+rVV10 single point with density of states (9 atoms, 147 k-points, 1,176-point k-mesh for the density of states, spin-polarised): 15 s on 16 vCPUs (Intel Xeon).", "Our DFT code, r²SCAN+rVV10+SOC single point with density of states (9 atoms, 147 k-points, 1,176-point k-mesh for the density of states): 46 s on 16 vCPUs (Intel Xeon).", "Together these used 72 vCPU-minutes."]}}